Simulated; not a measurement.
{"title": "Selective deposition: MoCl₅ [molybdenum pentachloride] on a layer of the inhibitor Et₂S₂ [diethyl disulfide] on bare W(110)", "layer": {"each_molecule_binds_by": "Et₂S₂ → 2 C₂H₅S*", "molecules_in_the_full_cell": 4, "molecules_per_nm2": 2.7, "note": "The layer is taken as given here, whether or not it would form and last at a process's temperature."}, "notation": "A star marks what is bound to the surface, and an inhibitor's group is written as its formula in square brackets.", "series": [{"series": "Selective deposition: MoCl₅ [molybdenum pentachloride] on a layer of Et₂S₂ [diethyl disulfide] on each surface", "what_changes": "the surface"}, {"series": "Selective deposition: each precursor on a layer of Et₂S₂ [diethyl disulfide] on bare W(110)", "what_changes": "the precursor"}, {"series": "Selective deposition: MoCl₅ [molybdenum pentachloride] on a layer of each inhibitor on bare W(110)", "what_changes": "the inhibitor"}], "method": {"slab": "The slab was cut from the bulk crystal, with 4 atomic layers. The lowest 2 are held at the bulk's places. Its pattern was then repeated in a wider cell. Learned potentials proposed the layer's packing. For this record DFT relaxed all but the 42 held atoms of the slab's 148 (W₈₄C₁₆H₄₀S₈), in a periodic cell of 12.94 by 12.94 Å at 118° (1.48 nm²) that is 27.5 Å high. Those atoms and that height are the full layer's.", "dft": "Plane-wave PAW DFT, with a cutoff of 510 eV (around which the plane waves fade out), a 2×2 mesh of k-points shifted from Γ by 0.5 and 0.5 of a step, Gaussian smearing of 0.2 eV and a dipole correction. Each gas is one molecule in a box, at the same cutoff. Structures were converged on r²SCAN+rVV10's own forces, to 0.05 eV/Å, or at worst 0.1, unless a doubt says otherwise, by our optimiser, in which a learned potential only chooses the next point. Each energy is then a single point with a search for lower electronic states, magnetic ones included. The values in optB88-vdW and rev-vdW-DF2 are such single points on r²SCAN+rVV10's structures, and not those methods' own minima or saddles.", "search": "The structures were proposed by the potential PET-MAD (PET-MAD-S 1.6, learned from r²SCAN without spin), with D3(BJ) added. For binding, the whole precursor was dropped on the layer from up to 32 starts, and the lowest were briefly annealed with the layer. A reaction's own start counts as bound too, unless the potential's way in to it has a hump that would hinder it. A lower start behind such a hump is noted, or listed as a reaction if it binds by over 1.8 eV. Each search's energies count from the lowest, in DFT, of a few forms of the layer alone, among them any lower one that it had itself made. These reactions were searched, unless a note says otherwise: the sort that is fastest on the clean face and up to two others, at the roomiest places that the layer leaves, and the likeliest of a few sorts of attack on the inhibitor. For each, the precursor was lowered into the layer from up to 32 starts, held with its bonds half made, and annealed. The lowest structures were climbed to saddles, or scanned along those bonds. Where the top was low, the precursor was also drawn back out by stages, to look for a higher point on its way in. DFT then converged the best path's top and its products, but didn't follow the path between them. A saddle has a negative curvature in DFT along the reacting bonds, and may have soft unstable motions besides. Where none was reached, the top is a structure that springs held, without the springs' energy, which can lie above or below the true saddle. Where the way in has a top too, the values are for the one whose free energy at 500 K is estimated to be higher, and each rate takes whichever is higher by its own method and temperature. A second learned potential also annealed some of the best structures, and its structure is used where DFT found that clearly lower. A lower pose or path, or another reaction altogether, may exist.", "warnings": "The optimiser's points go through the program's interface for dynamics, which can warn of a trajectory's energy whenever the search jumps to an unrelated structure. A real change of electronic state at a given structure shows against its single point, and is then listed as a doubt.", "states": "All of these are r²SCAN+rVV10's, unless a key names another method. An atom's number is its place in the cell, and a bonded neighbour is any atom within about 1.3 times the sum of the covalent radii, which at a saddle can be a mere contact. Energies count from the surface before the step, with any arriving gas far away. The dipole is the whole cell's, and is positive where its positive end is on top. The room above a site is the mean distance to the inhibitors' nearest heavy atom from points 1.5, 3 and 4.5 Å above it, each counted up to 6 Å. Positions are those of the precursor and the atoms that hold it, with the vacuum along +z.", "rates": "Rates are by transition-state theory, from each named method's energies on r²SCAN+rVV10's structures, with a value for each temperature. The spread is the range of the methods' logarithms. rev-vdW-DF2 and optB88-vdW are close kin, so their agreement shows little. Gases are ideal, with their translation, rigid rotation, symmetry number and spin. Vibrations from the clean face are r²SCAN+rVV10's harmonic ones for the same sort of state without the inhibitor, so they leave out any entropy that crowding takes. Estimated vibrations come from a rule of ours, which turns a gas's rigid motions into soft vibrations and is fitted to calculated ones, so their prefactors are only typical ones. On 919 calculated states, most of them outside that fit, it misses the free energy's thermal part by 12% on average (about 13-fold in a rate at 280 °C), and by far more with bulky ligands, so it's shifted to match a like calculated state where there is one. Every site is taken to cover 0.2 nm², to match the calculated one, to ignore its neighbours and to trap each molecule that strikes it while it's empty. Desorption follows from that by detailed balance. “At once” marks a constant over kT/h, about 10¹³ s⁻¹, where this theory fails and no spread is given. A reaction's rate is how fast an unreacted site is converted for good, if that were its only reaction. A product can fall back until its by-product leaves, or until a further step uses it up, which is assumed to take a second. Only the time that a site spends unreacted is counted, so a rate can exceed that step's. The rate includes the wait for a molecule, so it can't exceed the collisions, and methods that all reach that limit may still differ on the barrier. Tunnelling, other conformers and a weakly bound molecule's free gliding are left out, so the spread isn't the whole error. These are single steps on an ideal face, and not rates of growth."}, "known_errors": ["This method's transition states missed our check against measurements: r²SCAN+rVV10 put 18 of 19, mostly of small molecules on silicon and metals, lower against the gas than experiments do, and was off by 0.38 eV on average (76% of their mean size, or 3.7 decades in a rate at 250 °C), and rev-vdW-DF2 by 0.30 eV (59%). A second check judged r²SCAN+rVV10's mean errors by pass marks that we fixed beforehand. Its measurements are mostly of small molecules, and its desorptions mostly of weakly bound ones, near 200 K. The 55 free-energy barriers to desorption from metals were 22% off, mostly too high, which passes, but is no better than guessing one value for all (rev-vdW-DF2 was 30% off, mostly too low, and misses). Without Au and Ag r²SCAN+rVV10's error is 32%, which would miss. The 31 on bare oxides and graphite were 18% off, which passes (rev-vdW-DF2 was 29% off, and misses). The 20 prefactors of desorption were 1.5 decades off, mostly too high, which only just passes, but is no better than guessing one value for all. The 16 free-energy barriers to a first reaction on metals were 26% off, mostly too low, which misses (rev-vdW-DF2 was 26% off, mostly too low, and misses). The 14 free-energy barriers to a layer's decomposition on metals were 51% off, mostly too high, which misses, and is no better than guessing one value for all (rev-vdW-DF2 was 50% off, and misses). The worst was four times too high, in a perfect layer that left its fragments no free site, and 3 more layers gave no value. The 10 chances that a precursor reacts at a collision were 4.2 decades off, too high in 8, which misses, and is no better than guessing one value for all (rev-vdW-DF2 was 4.0 decades off, too high in 8, and misses). About half of those references are our estimates from the dose that saturates a face, whereas the calculation is for its best site. The 12 chances that H₂ or CH₄ reacts at a collision with a metal were 1.6 decades off, too high in 12, which passes (rev-vdW-DF2 was 1.0 decades off, too high in 10, and passes). The 43 full layers' densities were 27% off, which misses. On metals the outcome was right for 42 of 43 molecules that react on heating, and 18 of 27 that leave whole, which misses. Another 5 of its slowest cases hadn't ended. No rate was checked for a precursor of Mo, Ru or Hf, on a native oxide, or for any precursor on a layer.", "The layer is one packing in a small periodic cell, on an ideal slab, and a missing molecule repeats in every cell. A real layer has a range of gaps, and boundaries and dirt, and can spread aside to make room. A co-reactant can also change it, as by hydrolysing a silane's remaining ligands. So these numbers don't say whether a real film grows. No barrier in a layer has been checked against a measurement.", "Forty cases on layers were searched again, from another seed and with twice the effort. In r²SCAN+rVV10, 76 bound states moved by 0.06 eV on average (5% of the binding), and three were lower by 0.2 to 0.9 eV. 126 reactions' tops moved by 0.15 eV (13% of their mean distance from the gas's level): 12 were lower by 0.2 to 1.3 eV, and 14 higher by 0.2 to 1.0. So the fastest rate at 250 °C moved over a hundredfold on 17 of 75 faces. Both searches share their potentials and their rules for sites, and can miss the same path.", "Outside the rates, energies are electronic ones, extrapolated to no smearing, with no zero-point, thermal or entropy terms and no spin–orbit coupling. They hold for this slab and coverage, and the slab's size wasn't varied for this case.", "These are calculated steps on ideal slabs, and no forecast of whether or where a film grows, even where the methods agree. A rule that we built on such steps called 22 of 50 published cases of selective deposition rightly (44%), where always saying “no selectivity” gets 25."], "on_the_full_layer": {"the_layer_alone": {"room_above_the_roomiest_site_Å": 2.1, "work_function_eV": 2.73, "dipole_e_Å": 1.9}, "binding": {"doubts": ["Some of these results are doubtful; see the notes after them."], "value": {"quantity": "adsorption energy of the whole precursor, which is negative where it binds", "eV": {"r²SCAN+rVV10": -3.95, "optB88-vdW": -3.58, "rev-vdW-DF2": -3.64}, "agreement": "The slab's 3 methods with dispersion agree on the sign, and span 0.37 eV, or 9% of r²SCAN+rVV10's value."}, "held_by": "bonding of its Mo to the face's W and bonding of its Cl to the face's W", "shortest_distances_Å": {"its Mo to the face's W": 2.68, "its Cl to the face's W": 2.46}, "height_of_its_Mo_above_the_undisturbed_layer's_highest_heavy_atom_Å": -2.5, "bader_charge_of_the_bound_molecule_e": -1.9, "notes_on_the_results": {"doubts": ["The search moved inhibitors by up to 3.0 Å across the face, and the energies include that. No barrier to those moves was calculated, so the layer may block more than this shows."]}}, "reactions": [{"sort": "scission of its Mo–Cl bond", "equation": "MoCl₅ → MoCl₄* + Cl*", "outcome": "Its products didn't keep their bonds as DFT relaxed them."}], "not_searched": ["No further reaction was searched, since in the learned potential the precursor reacts freely with the face itself."], "note_on_the_rates": "The bound precursor hardly leaves at these temperatures, so its metal is taken up however slowly it then reacts.", "rates": {"celsius": [250, 400, 550], "gas_pressure_Pa": 10, "log10_collisions_with_a_site_per_second": [4.1, 4.1, 4.0], "the_whole_molecule": {"vibrations": "estimated", "entropy_of_adsorption_J_per_mol_K_at_400_C_and_1_bar": -207, "desorption": {"log10_prefactor_per_second_at_400_C": 18.7, "arrhenius_activation_energy_eV_at_400_C": {"r²SCAN+rVV10": 3.87, "rev-vdW-DF2": 3.56, "optB88-vdW": 3.5}, "log10_rate_constant_per_second": {"r²SCAN+rVV10": [-18.7, -10.3, -5.0], "rev-vdW-DF2": [-15.6, -8.0, -3.1], "optB88-vdW": [-15.1, -7.6, -2.8], "spread": [3.6, 2.7, 2.2]}}, "log10_share_of_sites_taken_if_it_did_not_react": {"r²SCAN+rVV10": [0.0, 0.0, 0.0], "rev-vdW-DF2": [0.0, 0.0, 0.0], "optB88-vdW": [0.0, 0.0, 0.0], "spread": [0.0, 0.0, 0.0]}}}, "notes_on_the_results": {"doubts": ["No reaction with lasting products was found, which doesn't show that there is none."]}}, "on_the_layer_with_one_molecule_missing": {"the_layer_alone": {"room_above_the_roomiest_site_Å": 2.9, "work_function_eV": 2.89, "dipole_e_Å": 1.77}, "binding": {"doubts": ["Some of these results are doubtful; see the notes after them."], "value": {"quantity": "adsorption energy of the whole precursor, which is negative where it binds", "eV": {"r²SCAN+rVV10": -6.82, "optB88-vdW": -6.15, "rev-vdW-DF2": -6.2}, "agreement": "The slab's 3 methods with dispersion agree on the sign, and span 0.67 eV, or 10% of r²SCAN+rVV10's value."}, "held_by": "bonding of its Mo to the face's W and bonding of its Cl to the face's W", "shortest_distances_Å": {"its Cl to the face's W": 2.45, "its Mo to the face's W": 2.72}, "height_of_its_Mo_above_the_undisturbed_layer's_highest_heavy_atom_Å": -2.3, "bader_charge_of_the_bound_molecule_e": -1.98, "notes_on_the_results": {"doubts": ["The search moved inhibitors by up to 2.2 Å across the face, and the energies include that. No barrier to those moves was calculated, so the layer may block more than this shows."]}}, "reactions": [{"sort": "scission of its Mo–Cl bond", "equation": "MoCl₅ → MoCl₄* + Cl*"}], "not_searched": ["No further reaction was searched, since in the learned potential the precursor reacts freely with the face itself."], "note_on_the_rates": "The bound precursor hardly leaves at these temperatures, so its metal is taken up however slowly it then reacts.", "rates": {"celsius": [250, 400, 550], "gas_pressure_Pa": 10, "log10_collisions_with_a_site_per_second": [4.1, 4.1, 4.0], "the_whole_molecule": {"vibrations": "estimated", "entropy_of_adsorption_J_per_mol_K_at_400_C_and_1_bar": -207, "desorption": {"log10_prefactor_per_second_at_400_C": 18.7, "arrhenius_activation_energy_eV_at_400_C": {"r²SCAN+rVV10": 6.74, "rev-vdW-DF2": 6.12, "optB88-vdW": 6.07}, "log10_rate_constant_per_second": {"r²SCAN+rVV10": [-46.2, -31.8, -22.6], "rev-vdW-DF2": [-40.3, -27.2, -18.8], "optB88-vdW": [-39.9, -26.8, -18.5], "spread": [6.3, 5.0, 4.1]}}, "log10_share_of_sites_taken_if_it_did_not_react": {"r²SCAN+rVV10": [0.0, 0.0, 0.0], "rev-vdW-DF2": [0.0, 0.0, 0.0], "optB88-vdW": [0.0, 0.0, 0.0], "spread": [0.0, 0.0, 0.0]}}, "reactions": [{"equation": "MoCl₅ → MoCl₄* + Cl*"}]}}, "run_times": ["annealing of the layer with the learned potential PET-MAD and D3(BJ), 2 runs (132 to 148 atoms): 261 to 695 s each on 16 vCPUs (AMD EPYC, Intel Xeon).", "search for the precursor's poses on the layer with the learned potential PET-MAD and D3(BJ), 2 runs (138 to 154 atoms): 599 to 648 s each on 16 vCPUs (Intel Xeon).", "search for the precursor's reaction in the layer with the learned potential PET-MAD and D3(BJ), 2 runs (138 to 154 atoms): 2,086 to 3,318 s each on 16 vCPUs (Intel Xeon).", "r²SCAN+rVV10 relaxation of a molecule in the DFT code, with the learned potential PET-MAD choosing the steps (6 atoms): 102 s on 8 vCPUs (AMD EPYC).", "r²SCAN+rVV10 single point of a molecule in the DFT code, with a search for lower electronic states (6 atoms): 49 s on 8 vCPUs (AMD EPYC).", "r²SCAN+rVV10 relaxation, with the learned potential PET-MAD choosing the steps, 7 runs (138 to 154 atoms): 359 to 1,349 s each on 32 vCPUs (AMD EPYC, Intel Xeon).", "anneals by molecular dynamics, and relaxations with a learned potential, and not DFT, 5 runs (138 to 154 atoms): 156 to 193 s each on one shared H100.", "r²SCAN+rVV10 relaxation, with the learned potential PET-MAD choosing the steps, 5 runs (132 to 148 atoms): 69 to 1,234 s each on 16 vCPUs (AMD EPYC, Intel Xeon).", "r²SCAN+rVV10 single point, with a search for lower electronic states, 2 runs (132 to 148 atoms): 758 to 2,443 s each on 16 vCPUs (AMD EPYC, Intel Xeon).", "r²SCAN+rVV10 single point, with a search for lower electronic states, 6 runs (138 to 154 atoms): 260 to 1,005 s each on 32 vCPUs (AMD EPYC, Intel Xeon).", "r²SCAN+rVV10 search for a saddle in the DFT code, with the learned potential PET-MAD choosing the steps, 4 runs (138 to 154 atoms): 1,353 to 3,285 s each on 32 vCPUs (AMD EPYC, Intel Xeon).", "rev-vdW-DF2 single point, with a search for lower electronic states, 4 runs (132 to 148 atoms): 326 to 1,219 s each on 16 vCPUs (AMD EPYC, Intel Xeon).", "optB88-vdW single point, with a search for lower electronic states, 4 runs (132 to 148 atoms): 517 to 765 s each on 16 vCPUs (AMD EPYC, Intel Xeon).", "rev-vdW-DF2 single point of a molecule in the DFT code, with a search for lower electronic states (6 atoms): 35 s on 8 vCPUs (AMD EPYC).", "optB88-vdW single point of a molecule in the DFT code, with a search for lower electronic states (6 atoms): 52 s on 8 vCPUs (AMD EPYC).", "rev-vdW-DF2 single point, with a search for lower electronic states, 4 runs (138 to 154 atoms): 270 to 459 s each on 32 vCPUs (AMD EPYC, Intel Xeon).", "optB88-vdW single point, with a search for lower electronic states, 4 runs (138 to 154 atoms): 313 to 649 s each on 32 vCPUs (AMD EPYC, Intel Xeon)."]}